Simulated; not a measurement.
{"formula": "La2NiRuO6", "space_group": "P2_1/c", "property": "barrier to an ion's migration", "of": {"ion": "La", "charge": 3, "mechanism": "vacancy", "path": "the easiest"}, "method": {"name": "r²SCAN+U (U = 2.4 eV on Ni) in a supercell, on paths from nudged elastic bands in the learned potential PET-OMat", "program": "The DFT code, with UPET 0.3.1 and ASE 3.30 for the paths", "known_error": ""}, "notes": ["The barrier is the least energy, above the lowest form of one isolated vacancy, at which the hops that were found join into an endless path. The energy to make the vacancy, its binding to other defects, and zero-point motion are left out.", "The potential's own figures and the size corrections come from structures that the learned potential PET-OMat relaxed and DFT didn't. The potential was trained on PBE, and has no notion of charge.", "Each energy has its own size correction, for the strain between the defect and its periodic copies, which the potential finds in a cell of 320 atoms. By a sum over point charges, the charge's interaction with its copies makes the barrier too high by about 1.9 eV divided by the static permittivity, which wasn't calculated.", "Fixed settings of the search for hops, unless a run says otherwise: BFGS relaxes the defect's forms to 0.015 eV/Å or for 150 steps, whichever comes first. Each hop is first relaxed halfway along, in up to 5 of the roomiest ways past the atoms in between. Only hops that may bear on a barrier, and a few more, get a band, by one of those ways. Another way gets one only if its middle lies below that band's top, so a lower way can be missed. A band starts with 5 to 9 images between its ends, and has springs of 1 eV/Å² and the improved tangent. FIRE moves it to 0.3 eV/Å or for 25 steps, and then, with its top image climbing and looser limits for the others, to 0.04 eV/Å or for 80 steps. A band that passes a resting place is split there. A top image that hasn't settled is then moved on its own, by BFGS. A hop is given up if its ends relax to other places, if over 0.12 eV/Å is left on its top image, or if an atom jumps over 2.2 Å between images. In a larger cell BFGS relaxes each form and saddle to 0.01 eV/Å or for 110 steps, with a saddle kept from moving along its unstable mode, or along its band if none is found. It counts as lost there if its fastest atom's distance to one of its 4 nearest neighbours changes by over 0.3 Å. Any band still running 120 minutes into the search is stopped, and so is any relaxation at 180 minutes.", "Fixed settings of the denser bands in PET-OMat: up to 12 hops that still have no saddle, and may decide the easiest path or the barrier that was asked for, get such bands from two starts, and keep the lower. Those have 7 to 35 images between their ends, whatever number the run has set, and springs of 5 eV/Å². FIRE moves them whole for up to 250 steps, and only then do their top images climb, by BFGS. They are given up 220 minutes into the search, and in this potential the search's other two limits on time are 180 minutes longer than usual.", "Fixed settings of DFT's correction of a hop: it takes up to 10 quasi-Newton steps, which start from the potential's force constants and move no atom over 0.2 Å. They end once the next is predicted to change the energy by under 0.02 eV, or 0.06 after the last that is allowed, and that change is added. A saddle whose first forces reach 0.15 eV/Å (rms) is also tested by a step off it, if any step is left.", "The remaining notes are on the crystal's structure and ground state.", "r²SCAN+U can choose the wrong magnetic order, or give one to a crystal that really has none."], "caution": "Some of these results are doubtful; see the notes after them.", "values": {"barrier_eV": 2.41, "path_crosses_the_crystal": "in the bc plane", "hops_calculated_in_DFT": [{"between": "two La sites", "length_Å": 4.0, "saddle_above_the_lowest_form_eV": 2.41}, {"between": "two La sites", "length_Å": 4.02, "direction": "along ⟨110⟩", "saddle_above_the_lowest_form_eV": 2.41}, {"between": "two La sites", "length_Å": 3.97, "saddle_above_the_lowest_form_eV": 2.48}, {"between": "two La sites", "length_Å": 3.89, "direction": "along ⟨110⟩", "saddle_above_the_lowest_form_eV": 2.68}], "neighbours_of_the_moving_ion": {"at_the_limiting_saddle": "4 O at 2.25 to 2.38 Å and 2 Ru at 2.92 Å", "nearest_other_atom_there": "Ni at 2.92 Å", "nearest_O_there_had_they_not_moved": "1.66 to 2.36 Å", "nearest_O_when_it_is_on_its_lattice_site": "8 at 2.39 to 2.77 Å"}, "size_correction_in_the_barrier_eV": -0.16, "by_the_learned_potential_alone": {"barrier_eV": 2.21, "energies_along_the_limiting_hop_without_size_correction_eV": [0.0, 0.37, 1.54, 2.38, 1.73, 0.9, 0.43, 0.12, 0.0], "limiting_hop_bows_by_Å": 0.2}}, "structure": {"cell": {"a": 5.594, "b": 5.587, "c": 9.653, "beta": 125.23}, "sites": [["La", "4e", 0.2595, 0.0514, 0.7511], ["Ni", "2a", 0, 0, 0], ["Ru", "2d", 0.5, 0, 0.5], ["O", "4e", 0.1688, 0.0083, 0.2534], ["O", "4e", 0.2498, 0.6993, 0.0412], ["O", "4e", 0.3441, 0.2113, 0.0482]], "relaxed_in": "r²SCAN+U (U = 2.4 eV on Ni)", "starting_structure": "a measured one from the Crystallography Open Database"}, "ground_state": {"method": "r²SCAN+U", "program": "dft", "energy_above_hull_meV_per_atom": 0, "magnetic_order": "ferrimagnetic"}, "notes_on_the_results": {"notes": ["The supercell has 80 atoms and repeats every 11.2 Å, with the crystal's lattice held. The vacancy is made by removing La³⁺, against a uniform background charge, so no polaron goes with it. The crystal's gap is too narrow to tell whether the vacancy keeps that charge, or passes some of it to the bands.", "The supercell's net moment is 0.0 μB with the vacancy at rest, and 0.0 at the saddle. Each was started from one pattern of spins, and other states of the spins or orbitals, which weren't searched, could shift the barrier. With a U and so small a gap there are many such states, so the two cells may have ended in unlike ones.", "On the potential's vacancy and saddle, r²SCAN+U found forces of 0.38 eV/Å (rms). Relaxing them in r²SCAN+U moved atoms by up to 0.11 Å. That took 2 steps for the vacancy and 2 steps for the saddle.", "Joining hops into one network in all three directions takes 2.48 eV, by a calculation that rests partly on structures which only the potential relaxed.", "To the potential this lattice is squeezed, with a mean pressure of 3.2 GPa, which can shift its own values. PET-OMat learned the oxides and fluorides of Ni with a Hubbard U. PET-OMat takes no spins as input, and learned mostly from parallel ones.", "In the supercell the potential has 2.38 eV for the saddle that limits its own easiest path, and on the same structures, with no atom moved, a second potential, MACE-MPA-0, has 2.80 eV.", "The search follows a limited number of forms and hops, and can miss a lower path. Of 8 candidate hops, 4 were followed to a saddle. The search dropped 4 of the 8 beforehand, for lying over about 5 eV halfway or for sliding to another resting place.", "The remaining notes are on the crystal's structure and ground state.", "Against the structure on which the magnetic orders were first compared, the lowest one's relaxation shifts atoms by up to 0.05 Å.", "The crystal has moments on Ru, which has no U, and in our tests on such compounds so narrow a gap in r²SCAN+U was typically a seventh of HSE06's.", "The ground state leaves out spin–orbit coupling, which is strong on Ru, and can change or remove the moments, and with them the order and any gap."]}, "run_times": {"this_property": ["The learned potential PET-OMat, relaxations and nudged elastic bands for a vacancy's hops, then single points of the smaller cell in MACE-MPA-0 (79 atoms, at least 4 paths, minima and saddles relaxed again with 319 atoms): 3.5 min on 16 vCPUs (AMD EPYC).", "The learned potential PET-OMat, finite-difference Hessian to precondition DFT's steps, 5 runs (79 atoms): 73 to 88 s each on 4 vCPUs (AMD EPYC), summing to 6.6 min.", "r²SCAN+U single point, 21 runs (79 atoms, 9 k-points, spin-polarised, charged cell): 52 s to 1.9 min each on 16 vCPUs (AMD EPYC), summing to 27 min.", "Together these used 8.6 vCPU-hours."]}}